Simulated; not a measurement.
{"formula": "Sc2HfZr", "space_group": "R3m", "property": "optical response and colour of a metal", "method": {"name": "r²SCAN", "program": "dft", "known_error": "In our tests on 21 metals, its reflectance near 633 nm missed the measured one by 4 percentage points in the median, but by 19 to 28 in copper, TiN and AuAl₂, and in an earlier test by 38 in VN."}, "notes": ["The spectrum is that of independent particles, without local fields or spin–orbit coupling. The free electrons' damping isn't calculated, but taken as 0.1 eV. The transitions between bands are smeared by 0.1 eV, and their lifetimes, which would smooth peaks and dips, are left out.", "A reflectance is a flat surface's at normal incidence, and the colour is that of its mirror reflection in daylight. They and ε are means over polarisations. The film is free-standing and has that mean ε, and the sunlight is AM1.5G. The sphere is far smaller than the wavelength, and a value for a range is a mean over photon energy.", "These are the figures of the magnetic order that is given, and can change much with that order. The plasma energy and colour can be far off if the moments are false.", "The lowest plasmon is taken as the first energy at which ε₁ rises through zero with an ε₂ under 2, or under 5 if that zero is sharp. The strongest peak of energy loss can lie far higher. Over 8 eV ε₁ often grazes zero, so the plasmon can be many eV wide, and another zero could have counted. Its energy hasn't been tested against measurement."], "caution": "The crystal's structure or ground state is in some doubt; see the notes after the results.", "structure": {"cell": {"a": 3.23, "c": 31.332}, "sites": [["Sc", "3a", 0, 0, 0], ["Sc", "3a", 0, 0, 0.1682], ["Hf", "3a", 0, 0, 0.5835], ["Zr", "3a", 0, 0, 0.4187]], "relaxed_in": "r²SCAN", "starting_structure": "a calculated one from the Alexandria database"}, "values": {"unscreened_plasma_energy_of_free_electrons_eV": 2.95, "least_unscreened_plasma_energy_over_polarisations_eV": 2.23, "polarisation_of_plasmon_and_onset": "across c", "lowest_plasmon_eV": 14.93, "interband_onset_eV": null, "reflectance_percent": {"450 nm": 50, "550 nm": 53, "633 nm": 57, "650 nm": 58}, "permittivity_at_633_nm": {"ε1": -3.9, "ε2": 18}, "interband_ε2": {"0.5 eV": 80, "0.75 eV": 51, "1 eV": 34, "1.25 eV": 33, "1.5 eV": 26, "2 eV": 17, "3 eV": 13, "5 eV": 6.1}, "plasmonic_quality_−ε1/ε2_at_633_nm": 0.22, "colour_CIELAB": {"L*": 78, "a*": 2, "b*": 3, "C*": 4}, "sunlight_absorbed_by_an_opaque_piece_percent": 41, "daylight_through_a_10_nm_film_percent": 27, "width_of_hyperbolic_range_eV": 0.0, "absorption_of_a_small_sphere_in_water_um2_per_um3": {"400 to 700 nm": 18, "700 to 1350 nm": 5.2}, "mean_interband_ε2_from_800_to_2500_nm": 41}, "ground_state": {"method": "r²SCAN", "program": "dft", "energy_above_hull_meV_per_atom": 80, "magnetic_order": "ferromagnetic", "kind_of_order_is_decided_in_this_method": false}, "notes_on_the_results": {"notes": ["The free electrons' plasma energy is 2.95 eV (3.3 across c and 2.2 along c). The plasmon is given for light polarised across c, where the crystal conducts best. That polarisation's ε₁ first rises through zero at 1.07 eV, but with an ε₂ of 27 that is too damped to count as a plasmon. The lowest zero that is sharp, or has little loss, is the plasmon at 14.93 eV. By axis, the lowest plasmons are: none under 8 eV (a zero at 1.07 eV is too damped) across c and 7.28 eV (a zero at 0.11 eV is too damped) along c.", "For light polarised across c, the ε₂ of the transitions between bands is already over 1 at 0.3 eV, the lowest energy that is looked at, so no onset is given. A clear window, in which it stays under 1 just above the plasmon, is looked for only where the plasmon lies under 5 eV.", "At 633 nm, depending on the polarisation, it reflects 55% across c and 61% along c, a contrast of 6 points.", "The absorption of a small sphere of it in water has no strong, clear peak between 0.5 and 5 eV, but rises to 89 μm² per μm³ by 5 eV. The sphere's plasmon needs ε₁ near −3.5 and a small ε₂.", "From 6.91 eV to 7.28 eV, ε₁ is negative for one polarisation and positive for another, and that is the widest of several such stretches. But to count as hyperbolic it has to be larger in size than ε₂ in both, and no such range is 0.05 eV wide. Within that stretch it comes nearest at 7.02 eV, where ε is 0.42 + 2.6i across c and −0.38 + 2.6i along c.", "The remaining notes are on the crystal's structure and ground state.", "The magnetic order is undecided, since the lowest states are too close to rank with confidence. DFT often gives a metal weak moments that the real one lacks, so this one's may not be real."]}, "run_times": {"this_property": ["r²SCAN single point with independent-particle optics (4 atoms, 2,646 k-points, 80 bands, k·p interpolation between the k-points, spin-polarised): 2.7 min on 16 vCPUs (Intel Xeon)."]}}